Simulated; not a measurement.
{"formula": "AgCNH2S2", "space_group": "I-42d", "property": "dielectric response", "method": {"name": "r²SCAN perturbation theory, at 0 K", "program": "dft", "known_error": "In our tests against measurements, in r²SCAN, electronic permittivities over 5, in transition metals' compounds, were typically 16% too high (12 crystals), and static ones under 20 in those compounds were 13% off (10, mostly measured at room temperature), but no tested crystal was molecular or hydrogen-bonded."}, "notes": ["Harmonic stretches of bonds to H lie several per cent above the real ones.", "Any group that turns in the real crystal, and would add to the static permittivity, is held here in one orientation.", "The indices and the reflectance, at normal incidence, hold well below the gap and above the vibrations, and the polarisability is by Clausius and Mossotti's relation. A single permittivity is a mean over directions, and the single index and the reflectance follow from the mean electronic permittivity. The principal indices are listed lowest first, and the birefringence is their spread.", "Tensors have x along a and y in the plane of a and b, and a Born tensor is that of the atom at its site's listed position, with a row for each direction of the field.", "The listed frequencies are harmonic, at Γ and transverse, with each degenerate set given once. Stability away from Γ wasn't calculated.", "The static permittivity is for a cell that keeps its shape, so it leaves out any part from a piezoelectric strain.", "The remaining notes are on the crystal's structure and ground state.", "r²SCAN puts Cu's and Ag's filled d levels too high, so such a compound's gap is typically 0.6 to 1.1 eV too narrow, and can close."], "values": {"static_permittivity": 8.67, "electronic_permittivity": 5.03, "ionic_permittivity": 3.64, "refractive_index": 2.24, "principal_refractive_indices": [2.158, 2.284, 2.284], "birefringence": 0.126, "reflectance_below_the_gap": 0.147, "electronic_polarisability_Å3_per_formula_unit": 13.4, "static_permittivity_tensor": [[9.09, 0, 0], [0, 9.09, 0], [0, 0, 7.81]], "electronic_permittivity_tensor": [[5.22, 0, 0], [0, 5.22, 0], [0, 0, 4.66]], "born_charges_e": [{"site": "Ag", "mean": 1.18, "tensor": [[1.21, -0.1, 0], [0.04, 1.16, 0], [0, 0, 1.18]]}, {"site": "C", "mean": 1.39, "tensor": [[1.75, 0, 0], [0, 1.87, 1.66], [0, 1.53, 0.55]]}, {"site": "N", "mean": -1.46, "tensor": [[-2.39, 0, 0], [0, -1.39, -0.58], [0, -0.3, -0.6]]}, {"site": "H", "mean": 0.58, "tensor": [[0.47, -0.47, -0.23], [-0.31, 0.82, 0.13], [-0.03, -0.02, 0.43]]}, {"site": "S", "mean": -1.13, "tensor": [[-1.49, 0.11, 0.67], [0.23, -0.91, -0.12], [0.53, -0.04, -1.0]]}], "infrared_active_frequencies_cm-1": [35, 48, 57, 76, 83, 94, 101, 125, 139, 154, 171, 188, 206, 354, 441, 446, 557, 558, 607, 607, 621, 651, 840, 849, 1221, 1221, 1410, 1611, 3339, 3446, 3447], "permittivity_that_each_adds": [0.14, 0.89, 0.06, 0.05, 0.06, 0.69, 0.8, 0.05, 0.17, 0.02, 0.01, 0.09, 0.09, 0.01, 0.02, 0.0, 0.01, 0.04, 0.09, 0.13, 0.01, 0.0, 0.07, 0.02, 0.01, 0.04, 0.02, 0.01, 0.02, 0.02, 0.0], "other_optical_frequencies_cm-1": [57, 58, 71, 82, 115, 118, 142, 155, 157, 172, 213, 349, 350, 451, 543, 609, 612, 630, 673, 689, 856, 1210, 1396, 1410, 1615, 1618, 3320, 3321, 3448], "highest_polar_longitudinal_frequency_cm-1": 3457}, "structure": {"cell": {"a": 8.057, "c": 12.046}, "sites": [["Ag", "8c", 0, 0, 0.151], ["C", "8d", 0.369, 0.25, 0.125], ["N", "8d", 0.5327, 0.25, 0.125], ["H", "16e", 0.0975, 0.6558, 0.589], ["S", "16e", 0.1006, 0.734, 0.9509]], "relaxed_in": "r²SCAN", "starting_structure": "a calculated one from the Materials Project"}, "ground_state": {"method": "r²SCAN", "program": "dft", "energy_above_hull_meV_per_atom": 76, "magnetic_order": "none"}, "notes_on_the_results": {"notes": ["Of the 3.64 that the ions add to the mean permittivity, 0.89 comes from the vibration at 48 cm⁻¹ (kinetic energy 84% Ag and 12% S), 0.80 from that at 101 cm⁻¹ (44% S, 30% Ag and 19% N) and 0.69 from that at 94 cm⁻¹ (57% S and 33% Ag). The lowest vibration that adds 0.1 or more is at 35 cm⁻¹ (96% Ag), and adds 0.14. The polar vibrations' mean frequency, weighted by what each adds and taken over inverse squares, is 72 cm⁻¹.", "The lowest optical vibration's kinetic energy is 96% Ag, and the highest one's 90% H and 10% N."]}, "run_times": {"this_property": ["r²SCAN DFPT Γ-point phonons, permittivity and Born charges with their ground state (28 atoms, 75 k-points, further k-points of its own for the field's response): 73 s on 16 vCPUs (AMD EPYC)."]}}